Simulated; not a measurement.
{"formula": "Rb2V3O8", "space_group": "P4bm", "property": "shifts of the vibrations at Γ with pressure", "method": {"name": "harmonic modes at Γ, from force constants by displacements in r²SCAN+U, in cells with 2% less and more volume, with the shape and atoms relaxed, in the same magnetic order", "program": "The DFT code, with our own scripts for the modes and their slopes", "known_error": "We haven't tested a magnet's slopes against measurement, but in 14 insulators without moments, half of 62 measured slopes, all under 10 cm⁻¹ per GPa, were met within 0.4."}, "notes": ["A Grüneisen parameter is −d ln ν/d ln V, and a slope is that times the frequency over the bulk modulus, both at zero pressure and 0 K.", "Under 50 cm⁻¹ neither a Grüneisen parameter nor a slope counts as a value, since a small error in the forces can change them much.", "In our tests, two codes' Grüneisen parameters differed by up to 0.15 for lines above 170 cm⁻¹, and mostly by up to 0.4 for those from 90 to 150, and none under 90 was compared. For a line near 90 cm⁻¹ that pressure softens fast, they were −5.9 and −4.4.", "Polar modes are taken at their transverse frequencies.", "The remaining notes are on the crystal's structure and ground state.", "r²SCAN+U can choose the wrong magnetic order, or give one to a crystal that really has none.", "A U can give moments to a compound with one d electron that really has none, as it does the metal SrVO₃, and VO₂, whose ions really pair."], "caution": "The crystal's structure or ground state is in some doubt; see the notes after the results.", "values": {"highest_mode_slope_cm-1_per_GPa": -1.7, "highest_mode_gruneisen_parameter": -0.05, "least_gruneisen_parameter_of_modes_from_50_cm-1": -0.2, "modes": [{"frequency_cm-1": 35, "symmetry": "B1", "allowed_in": "Raman", "gruneisen_parameter": null, "slope_cm-1_per_GPa": null, "kinetic_energy_and_motion": "Rb 99%"}, {"frequency_cm-1": 42, "symmetry": "E", "allowed_in": "Raman and infrared", "gruneisen_parameter": null, "slope_cm-1_per_GPa": null, "kinetic_energy_and_motion": "Rb 68%, O 20%"}, {"frequency_cm-1": 46, "symmetry": "A2", "allowed_in": "neither Raman nor infrared", "gruneisen_parameter": null, "slope_cm-1_per_GPa": null, "kinetic_energy_and_motion": "Rb 83%"}, {"frequency_cm-1": 70, "symmetry": "E", "allowed_in": "Raman and infrared", "gruneisen_parameter": 1.9, "slope_cm-1_per_GPa": 4.2, "kinetic_energy_and_motion": "Rb 75%, O 16%"}, {"frequency_cm-1": 74, "symmetry": "A1", "allowed_in": "Raman and infrared", "gruneisen_parameter": 0.7, "slope_cm-1_per_GPa": 1.6, "kinetic_energy_and_motion": "Rb 74%, O 19%"}, {"frequency_cm-1": 82, "symmetry": "B2", "allowed_in": "Raman", "gruneisen_parameter": 2.5, "slope_cm-1_per_GPa": 6.5, "kinetic_energy_and_motion": "Rb 100%"}, {"frequency_cm-1": 83, "symmetry": "A2", "allowed_in": "neither Raman nor infrared", "gruneisen_parameter": 2.7, "slope_cm-1_per_GPa": 7.1, "kinetic_energy_and_motion": "O 54%, V 30%, Rb 16%"}, {"frequency_cm-1": 90, "symmetry": "E", "allowed_in": "Raman and infrared", "gruneisen_parameter": 1.0, "slope_cm-1_per_GPa": 3.0, "kinetic_energy_and_motion": "Rb 48%, O 37%, V 16%"}, {"frequency_cm-1": 98, "symmetry": "A1", "allowed_in": "Raman and infrared", "gruneisen_parameter": 2.5, "slope_cm-1_per_GPa": 8.0, "kinetic_energy_and_motion": "Rb 64%, O 19%, V 17%"}, {"frequency_cm-1": 99, "symmetry": "B2", "allowed_in": "Raman", "gruneisen_parameter": 2.0, "slope_cm-1_per_GPa": 6.3, "kinetic_energy_and_motion": "V 37%, O 34%, Rb 29%"}, {"frequency_cm-1": 99, "symmetry": "E", "allowed_in": "Raman and infrared", "gruneisen_parameter": 2.1, "slope_cm-1_per_GPa": 6.5, "kinetic_energy_and_motion": "Rb 46%, O 34%, V 20%"}, {"frequency_cm-1": 111, "symmetry": "B2", "allowed_in": "Raman", "gruneisen_parameter": 2.2, "slope_cm-1_per_GPa": 7.7, "kinetic_energy_and_motion": "Rb 68%, O 17%, V 15%"}, {"frequency_cm-1": 111, "symmetry": "B1", "allowed_in": "Raman", "gruneisen_parameter": 1.3, "slope_cm-1_per_GPa": 4.5, "kinetic_energy_and_motion": "O 73%, V 26%"}, {"frequency_cm-1": 119, "symmetry": "E", "allowed_in": "Raman and infrared", "gruneisen_parameter": 1.7, "slope_cm-1_per_GPa": 6.5, "kinetic_energy_and_motion": "O 50%, V 32%, Rb 18%"}, {"frequency_cm-1": 127, "symmetry": "E", "allowed_in": "Raman and infrared", "gruneisen_parameter": 1.3, "slope_cm-1_per_GPa": 5.2, "kinetic_energy_and_motion": "O 74%, V 22%"}, {"frequency_cm-1": 145, "symmetry": "A2", "allowed_in": "neither Raman nor infrared", "gruneisen_parameter": -0.2, "slope_cm-1_per_GPa": -0.9, "kinetic_energy_and_motion": "O 88%"}, {"frequency_cm-1": 156, "symmetry": "A1", "allowed_in": "Raman and infrared", "gruneisen_parameter": 2.3, "slope_cm-1_per_GPa": 11.4, "kinetic_energy_and_motion": "O 53%, V 26%, Rb 21%"}, {"frequency_cm-1": 173, "symmetry": "B2", "allowed_in": "Raman", "gruneisen_parameter": 1.65, "slope_cm-1_per_GPa": 9.1, "kinetic_energy_and_motion": "O 78%, V 19%"}, {"frequency_cm-1": 178, "symmetry": "E", "allowed_in": "Raman and infrared", "gruneisen_parameter": 0.6, "slope_cm-1_per_GPa": 3.4, "kinetic_energy_and_motion": "O 80%, V 17%"}, {"frequency_cm-1": 189, "symmetry": "A1", "allowed_in": "Raman and infrared", "gruneisen_parameter": 0.29, "slope_cm-1_per_GPa": 1.8, "kinetic_energy_and_motion": "O 64%, V 34%"}, {"frequency_cm-1": 190, "symmetry": "E", "allowed_in": "Raman and infrared", "gruneisen_parameter": 0.22, "slope_cm-1_per_GPa": 1.4, "kinetic_energy_and_motion": "O 73%, V 27%"}, {"frequency_cm-1": 191, "symmetry": "A2", "allowed_in": "neither Raman nor infrared", "gruneisen_parameter": 0.17, "slope_cm-1_per_GPa": 1.0, "kinetic_energy_and_motion": "O 61%, V 39%"}, {"frequency_cm-1": 231, "symmetry": "E", "allowed_in": "Raman and infrared", "gruneisen_parameter": 0.54, "slope_cm-1_per_GPa": 4.0, "kinetic_energy_and_motion": "O 89%"}, {"frequency_cm-1": 234, "symmetry": "A1", "allowed_in": "Raman and infrared", "gruneisen_parameter": 0.25, "slope_cm-1_per_GPa": 1.9, "kinetic_energy_and_motion": "O 73%, V 27%"}, {"frequency_cm-1": 270, "symmetry": "E", "allowed_in": "Raman and infrared", "gruneisen_parameter": 0.56, "slope_cm-1_per_GPa": 4.8, "kinetic_energy_and_motion": "O 84%, V 16%"}, {"frequency_cm-1": 294, "symmetry": "B1", "allowed_in": "Raman", "gruneisen_parameter": 0.4, "slope_cm-1_per_GPa": 3.7, "kinetic_energy_and_motion": "O 82%, V 18%"}, {"frequency_cm-1": 299, "symmetry": "E", "allowed_in": "Raman and infrared", "gruneisen_parameter": 0.16, "slope_cm-1_per_GPa": 1.6, "kinetic_energy_and_motion": "O 70%, V 30%"}, {"frequency_cm-1": 327, "symmetry": "B2", "allowed_in": "Raman", "gruneisen_parameter": 0.21, "slope_cm-1_per_GPa": 2.2, "kinetic_energy_and_motion": "O 80%, V 20%"}, {"frequency_cm-1": 340, "symmetry": "E", "allowed_in": "Raman and infrared", "gruneisen_parameter": 0.14, "slope_cm-1_per_GPa": 1.6, "kinetic_energy_and_motion": "O 87%"}, {"frequency_cm-1": 341, "symmetry": "A2", "allowed_in": "neither Raman nor infrared", "gruneisen_parameter": 0.2, "slope_cm-1_per_GPa": 2.2, "kinetic_energy_and_motion": "O 64%, V 36%"}, {"frequency_cm-1": 341, "symmetry": "B1", "allowed_in": "Raman", "gruneisen_parameter": 0.35, "slope_cm-1_per_GPa": 3.9, "kinetic_energy_and_motion": "O 98%"}, {"frequency_cm-1": 348, "symmetry": "B1", "allowed_in": "Raman", "gruneisen_parameter": 0.23, "slope_cm-1_per_GPa": 2.6, "kinetic_energy_and_motion": "O 81%, V 19%"}, {"frequency_cm-1": 354, "symmetry": "B2", "allowed_in": "Raman", "gruneisen_parameter": 0.37, "slope_cm-1_per_GPa": 4.2, "kinetic_energy_and_motion": "O 97%"}, {"frequency_cm-1": 355, "symmetry": "A1", "allowed_in": "Raman and infrared", "gruneisen_parameter": 0.32, "slope_cm-1_per_GPa": 3.7, "kinetic_energy_and_motion": "O 85%"}, {"frequency_cm-1": 360, "symmetry": "E", "allowed_in": "Raman and infrared", "gruneisen_parameter": 0.05, "slope_cm-1_per_GPa": 0.6, "kinetic_energy_and_motion": "O 80%, V 20%"}, {"frequency_cm-1": 369, "symmetry": "E", "allowed_in": "Raman and infrared", "gruneisen_parameter": 0.17, "slope_cm-1_per_GPa": 1.9, "kinetic_energy_and_motion": "O 75%, V 25%"}, {"frequency_cm-1": 404, "symmetry": "A2", "allowed_in": "neither Raman nor infrared", "gruneisen_parameter": 0.32, "slope_cm-1_per_GPa": 4.2, "kinetic_energy_and_motion": "O 73%, V 27%"}, {"frequency_cm-1": 425, "symmetry": "E", "allowed_in": "Raman and infrared", "gruneisen_parameter": 0.53, "slope_cm-1_per_GPa": 7.2, "kinetic_energy_and_motion": "V 61%, O 39%"}, {"frequency_cm-1": 426, "symmetry": "B2", "allowed_in": "Raman", "gruneisen_parameter": 0.23, "slope_cm-1_per_GPa": 3.2, "kinetic_energy_and_motion": "O 87%"}, {"frequency_cm-1": 451, "symmetry": "E", "allowed_in": "Raman and infrared", "gruneisen_parameter": 0.43, "slope_cm-1_per_GPa": 6.2, "kinetic_energy_and_motion": "O 55%, V 45%"}, {"frequency_cm-1": 455, "symmetry": "A1", "allowed_in": "Raman and infrared", "gruneisen_parameter": 0.17, "slope_cm-1_per_GPa": 2.4, "kinetic_energy_and_motion": "O 76%, V 24%"}, {"frequency_cm-1": 531, "symmetry": "A1", "allowed_in": "Raman and infrared", "gruneisen_parameter": 0.38, "slope_cm-1_per_GPa": 6.4, "kinetic_energy_and_motion": "V 50%, O 50%"}, {"frequency_cm-1": 538, "symmetry": "B2", "allowed_in": "Raman", "gruneisen_parameter": 0.37, "slope_cm-1_per_GPa": 6.4, "kinetic_energy_and_motion": "O 51%, V 49%"}, {"frequency_cm-1": 745, "symmetry": "E", "allowed_in": "Raman and infrared", "gruneisen_parameter": 0.39, "slope_cm-1_per_GPa": 9.2, "kinetic_energy_and_motion": "O 75%, V 25%; stretches V–O"}, {"frequency_cm-1": 781, "symmetry": "B1", "allowed_in": "Raman", "gruneisen_parameter": 0.35, "slope_cm-1_per_GPa": 8.6, "kinetic_energy_and_motion": "O 66%, V 34%; stretches V–O"}, {"frequency_cm-1": 810, "symmetry": "E", "allowed_in": "Raman and infrared", "gruneisen_parameter": 0.31, "slope_cm-1_per_GPa": 8.1, "kinetic_energy_and_motion": "O 66%, V 34%; stretches V–O"}, {"frequency_cm-1": 856, "symmetry": "B2", "allowed_in": "Raman", "gruneisen_parameter": 0.28, "slope_cm-1_per_GPa": 7.5, "kinetic_energy_and_motion": "O 80%, V 20%; stretches V–O"}, {"frequency_cm-1": 868, "symmetry": "E", "allowed_in": "Raman and infrared", "gruneisen_parameter": 0.27, "slope_cm-1_per_GPa": 7.5, "kinetic_energy_and_motion": "O 88%; stretches V–O"}, {"frequency_cm-1": 894, "symmetry": "A1", "allowed_in": "Raman and infrared", "gruneisen_parameter": 0.28, "slope_cm-1_per_GPa": 7.9, "kinetic_energy_and_motion": "O 83%, V 17%; stretches V–O"}, {"frequency_cm-1": 930, "symmetry": "A2", "allowed_in": "neither Raman nor infrared", "gruneisen_parameter": 0.26, "slope_cm-1_per_GPa": 7.9, "kinetic_energy_and_motion": "O 73%, V 27%; stretches V–O"}, {"frequency_cm-1": 952, "symmetry": "E", "allowed_in": "Raman and infrared", "gruneisen_parameter": 0.14, "slope_cm-1_per_GPa": 4.3, "kinetic_energy_and_motion": "O 79%, V 21%; stretches V–O"}, {"frequency_cm-1": 961, "symmetry": "B2", "allowed_in": "Raman", "gruneisen_parameter": 0.13, "slope_cm-1_per_GPa": 3.9, "kinetic_energy_and_motion": "O 76%, V 24%; stretches V–O"}, {"frequency_cm-1": 962, "symmetry": "A1", "allowed_in": "Raman and infrared", "gruneisen_parameter": 0.11, "slope_cm-1_per_GPa": 3.4, "kinetic_energy_and_motion": "O 77%, V 23%; stretches V–O"}, {"frequency_cm-1": 1007, "symmetry": "A2", "allowed_in": "neither Raman nor infrared", "gruneisen_parameter": -0.04, "slope_cm-1_per_GPa": -1.4, "kinetic_energy_and_motion": "O 76%, V 24%; stretches V–O"}, {"frequency_cm-1": 1011, "symmetry": "A1", "allowed_in": "Raman and infrared", "gruneisen_parameter": -0.05, "slope_cm-1_per_GPa": -1.7, "kinetic_energy_and_motion": "O 74%, V 26%; stretches V–O"}], "bulk_modulus_GPa": 31, "percent_change_of_axes_for_1_percent_of_volume": {"a": 0.08, "c": 0.85}}, "structure": {"cell": {"a": 8.898, "c": 5.614}, "sites": [["Rb", "4c", 0.1698, 0.6698, 0], ["V", "2a", 0, 0, 0.4695], ["V", "4c", 0.3664, 0.8664, 0.4749], ["O", "2a", 0, 0, 0.7546], ["O", "2b", 0.5, 0, 0.3594], ["O", "4c", 0.3703, 0.8703, 0.7655], ["O", "8d", 0.085, 0.1929, 0.3672]], "relaxed_in": "r²SCAN+U (U = 1 eV on V)", "starting_structure": "a calculated one from the Materials Project"}, "ground_state": {"method": "r²SCAN+U", "program": "dft", "energy_above_hull_meV_per_atom": 0, "magnetic_order": "ferromagnetic", "kind_of_order_is_decided_in_this_method": false}, "notes_on_the_results": {"notes": ["A separate calculation of its harmonic spectrum, by frozen waves, found no imaginary mode at its own wavevectors.", "The remaining notes are on the crystal's structure and ground state.", "The magnetic order is undecided, since the lowest states are too close to rank with confidence."]}, "run_times": {"this_property": ["r²SCAN+U relaxation in a fixed cell, 5 runs (26 atoms, 90 k-points, spin-polarised): from 58 s (2 steps) to 2.0 min (7 steps) on 16 vCPUs (AMD EPYC), summing to 6.6 min.", "r²SCAN+U finite-difference Γ-point phonons with their ground state, 3 runs (26 atoms, 45 k-points, spin-polarised): 4.9 to 15 min each on 16 vCPUs, summing to 34 min.", "Together these used 11 vCPU-hours."]}}